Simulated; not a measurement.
{"formula": "K4NiBr6", "space_group": "R-3c", "property": "electric field gradients and quadrupole couplings", "method": {"name": "r²SCAN+U+rVV10 (U = 2.4 eV on Ni)", "program": "our DFT code", "known_error": "In our tests on 74 crystals, none a known magnet or with a U, 83 quadrupole couplings lay typically 10% from the measured ones, but small ones can be far off, and in four salts with nearly degenerate d orbitals Fe's Mössbauer splittings were mostly 1.6 to 3 times too large."}, "notes": ["The gradients are for atoms at rest. Vzz is the tensor's principal value of largest size. A coupling is the size of eQVzz/h, for the isotope's tabulated quadrupole moment Q (Stone, IAEA, INDC(NDS)-0833, 2021). A site's number counts its element's sites in the structure's order.", "The gradient at Ni is less sure than the known error says. In our repeats of gradients over 0.3 × 10²¹ V/m² that passed our other checks, our DFT code's and VASP's sizes differed by over a quarter at 17 of 48 sites of Ni and 12 of 44 of Ir, against 4% of all others.", "The gradients are those of the magnetic state, whose order, uneven filling of the orbitals or slight distortion can give a site a gradient or an asymmetry that the structure's symmetry forbids. Where it makes a site's atoms differ, the largest is given. An NQR line leaves out the hyperfine field of that order, which would split it.", "The remaining notes are on the crystal's structure and ground state.", "In our tests on five chlorides and bromides, the gap in r²SCAN with a U was up to 1.5 eV too narrow.", "r²SCAN+U+rVV10 can choose the wrong magnetic order, or give one to a crystal that really has none."], "caution": "The crystal's structure or ground state is in some doubt; see the notes after the results.", "values": {"sites": {"K1": {"Vzz_1e21_V_per_m2": -2.17, "asymmetry": 0.0, "isotope": "39K", "quadrupole_coupling_size_MHz": 3.16, "highest_NQR_line_MHz": 1.58}, "K2": {"Vzz_1e21_V_per_m2": -1.31, "asymmetry": 0.02, "isotope": "39K", "quadrupole_coupling_size_MHz": 1.91, "highest_NQR_line_MHz": 0.958}, "Ni": {"Vzz_1e21_V_per_m2": 0.006, "asymmetry": 0.0, "isotope": "61Ni", "quadrupole_coupling_size_MHz": 0.023, "highest_NQR_line_MHz": 0.012}, "Br": {"Vzz_1e21_V_per_m2": 16.3, "asymmetry": 0.17, "Vzz_axis": "towards a neighbouring Ni", "isotope": "79Br", "quadrupole_coupling_size_MHz": 122, "highest_NQR_line_MHz": 61.2}}}, "structure": {"cell": {"a": 12.359, "c": 15.368}, "sites": [["K", "6a", 0, 0, 0.25], ["K", "18e", 0.3774, 0, 0.25], ["Ni", "6b", 0, 0, 0], ["Br", "36f", 0.0311, 0.1865, 0.4021]], "relaxed_in": "r²SCAN+U+rVV10 (U = 2.4 eV on Ni)", "starting_structure": "a guess, made by putting other elements into another crystal's structure, and relaxing or resizing it with learned potentials"}, "ground_state": {"method": "r²SCAN+U+rVV10", "program": "our DFT code", "energy_above_hull_meV_per_atom": 10, "magnetic_order": "ferromagnetic", "kind_of_order_is_decided_in_this_method": false}, "notes_on_the_results": {"notes": ["By Löwdin's projections, Br's p orbital along the axis of Vzz holds 1.82 electrons, and the two across it 1.94 each on average. These counts move charge from anions to cations, so they compare only between sites with like neighbours, and to about 0.03 electron. In our tests an imbalance of under 0.2 electron followed the gradient poorly.", "The remaining notes are on the crystal's structure and ground state.", "The magnetic order is undecided, since the lowest states are too close to rank with confidence. The spins lie 7.6 Å or more apart and hardly couple, so they would be paramagnetic at all but the lowest temperatures.", "The gap depends on the order: in r²SCAN+U+rVV10 and on the same k-points, another state, with opposed spins and no net moment, has a gap that is 0.08 eV wider."]}, "run_times": {"this_property": ["Our DFT code, r²SCAN+U+rVV10 single point with electric field gradients (22 atoms, 80 k-points, spin-polarised): 56 s on 16 vCPUs (Intel Xeon).", "Our DFT code, r²SCAN+U+rVV10 single point (22 atoms, 80 k-points, spin-polarised): 29 s on 16 vCPUs (Intel Xeon).", "Together these used 23 vCPU-minutes."]}}